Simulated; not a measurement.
{"formula": "NiCr2O4", "space_group": "Ima2", "property": "band gap", "method": {"name": "HSE06, without phonons or spin–orbit coupling", "program": "dft", "known_error": "In our tests on 44 magnetic insulators of 3d metals, HSE06 missed the measured gap, mostly an edge of absorption, by 0.7 eV on average, and was usually too wide."}, "notes": ["Whether the gap is direct is judged in the zone of the magnetic cell, which is twice as large as the crystal's primitive cell and folds its bands.", "Excitations within a partly filled d shell can absorb light far below this gap.", "The remaining notes are on the crystal's structure and ground state.", "r²SCAN+U can choose the wrong magnetic order, or give one to a crystal that really has none."], "caution": "The crystal's structure or ground state is in some doubt; see the notes after the results.", "structure": {"cell": {"a": 6.063, "b": 8.172, "c": 5.83}, "sites": [["Ni", "4b", 0.25, 0.1336, 0], ["Cr", "4a", 0, 0, 0.4994], ["Cr", "4b", 0.25, 0.7484, 0.2444], ["O", "4b", 0.25, 0.5044, 0.224], ["O", "4b", 0.25, 0.5085, 0.7734], ["O", "8c", 0.0291, 0.7428, 0.9957]], "relaxed_in": "r²SCAN+U (U = 2.4 eV on Ni and 1 eV on Cr)", "starting_structure": "a measured one from the Crystallography Open Database"}, "values": {"band_gap_eV": 3.68, "gap_type": "indirect", "least_direct_gap_eV": 3.71, "sizes_of_the_largest_moments_within_atomic_spheres_μB": {"Cr": 2.47, "Ni": 1.68}}, "measured": ["Measured on NiCr2O4 (spinel, Fd-3m): optical gap 1.8 eV (ceramic, 298 K, direct-transition plot, UV-Vis absorption).", "Measured on NiCr2O4 (spinel, Fd-3m): optical gap 1.8 eV (ceramic, 298 K, UV-Vis absorption).", "Measured on NiCr2O4 (Fddd): ordered moment 1.49 μB (for Cr, 2 K, neutron powder diffraction).", "Measured on NiCr2O4 (Fddd): ordered moment 1.83 μB (for Ni, 2 K, neutron powder diffraction)."], "ground_state": {"method": "r²SCAN+U", "program": "dft", "energy_above_hull_meV_per_atom": 22, "band_gap_eV": 2.33, "magnetic_order": "antiferromagnetic", "kind_of_order_is_decided_in_this_method": false}, "notes_on_the_results": {"notes": ["The remaining notes are on the crystal's structure and ground state.", "The crystal's structure is within 0.1 Å of space group Imma.", "The crystal's relaxation began in space group Fd-3m with 14 atoms in the primitive cell, and didn't keep that symmetry.", "The magnetic order is undecided, since the lowest states are too close to rank with confidence.", "In rougher runs, whose k-points may differ, another magnetic order has nearly the lowest one's energy, and a gap in r²SCAN+U that is about 0.5 eV narrower."]}, "run_times": {"this_property": ["HSE06 single point with band energies (28 atoms, 24 k-points, bands at 2 k-points, spin-polarised): 11 min on 16 vCPUs (AMD EPYC)."]}}